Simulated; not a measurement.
{"formula": "Sr2CuNiN2", "space_group": "Pmmm", "property": "electric field gradients and quadrupole couplings", "method": {"name": "r²SCAN", "program": "our DFT code", "known_error": "In our tests on 74 crystals, 83 quadrupole couplings of various elements lay typically 10% from the measured ones, and within 25% four times in five, though small ones can be far off."}, "notes": ["The gradients are for atoms at rest. Vzz is the tensor's principal value of largest size. A coupling is the size of eQVzz/h, for the isotope's tabulated quadrupole moment Q (Stone, IAEA, INDC(NDS)-0833, 2021). A site's number counts its element's sites in the structure's order.", "The gradient at Ni is less sure than the known error says. In our repeats of gradients over 0.3 × 10²¹ V/m² that passed our other checks, our DFT code's and VASP's sizes differed by over a quarter at 17 of 48 sites of Ni and 12 of 44 of Ir, against 4% of all others."], "caution": "Some of these results are doubtful; see the notes after them.", "structure": {"cell": {"a": 3.573, "b": 3.744, "c": 7.595}, "sites": [["Sr", "2q", 0, 0, 0.2494], ["Cu", "1f", 0.5, 0.5, 0], ["Ni", "1h", 0.5, 0.5, 0.5], ["N", "1b", 0.5, 0, 0], ["N", "1g", 0, 0.5, 0.5]], "relaxed_in": "r²SCAN", "starting_structure": "a calculated one, made by putting other elements into a structure from the Materials Project or the Crystallography Open Database and relaxing it with the learned potential PET-OMat"}, "values": {"sites": {"Sr": {"Vzz_1e21_V_per_m2": -9.6, "asymmetry": 0.3, "isotope": "87Sr", "quadrupole_coupling_size_MHz": 70.8, "highest_NQR_line_MHz": 11.7}, "Cu": {"Vzz_1e21_V_per_m2": -8.9, "asymmetry": 0.1, "Vzz_axis": "along b (towards a neighbouring N)", "isotope": "63Cu", "quadrupole_coupling_size_MHz": 47.4, "highest_NQR_line_MHz": 23.7}, "Ni": {"Vzz_1e21_V_per_m2": -1.69, "asymmetry": 0.14, "isotope": "61Ni", "quadrupole_coupling_size_MHz": 6.62, "highest_NQR_line_MHz": 3.32}, "N1": {"Vzz_1e21_V_per_m2": 4.66, "asymmetry": 0.47, "isotope": "14N", "quadrupole_coupling_size_MHz": 2.3, "highest_NQR_line_MHz": 2.0}, "N2": {"Vzz_1e21_V_per_m2": -1.92, "asymmetry": 0.43, "isotope": "14N", "quadrupole_coupling_size_MHz": 0.951, "highest_NQR_line_MHz": 0.816}}}, "ground_state": {"method": "r²SCAN", "program": "our DFT code", "energy_above_hull_meV_per_atom": 27, "magnetic_order": "none"}, "notes_on_the_results": {"notes": ["By Löwdin's projections, Cu's d orbitals hold 9.59 electrons, and dxy + dx²−y² − (dxz + dyz)/2 − dz² is +0.28, with z along the axis of Vzz. These counts move charge from anions to cations, so they compare only between sites with like neighbours, and to about 0.03 electron. A positive imbalance makes Vzz more positive, but uneven p orbitals, which aren't counted, often outweigh it.", "At Sr, Ni, N1 and N2, a coarser mesh of k-points may change the gradient by up to a quarter, or by 0.04 × 10²¹ V/m² where it is small."]}, "run_times": {"this_property": ["Our DFT code, r²SCAN single point with electric field gradients (6 atoms, 3,808 k-points): 19 s on 16 vCPUs (AMD EPYC).", "Our DFT code, r²SCAN single point with electric field gradients (6 atoms, 1,728 k-points): 42 s on 4 vCPUs (AMD EPYC).", "Our DFT code, r²SCAN single point (6 atoms, 880 k-points): 30 s on 4 vCPUs (AMD EPYC).", "Together these used 9.9 vCPU-minutes."]}}